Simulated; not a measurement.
{"formula": "Y3Mg9Rh2", "space_group": "Immm", "property": "relaxed structure and formation energy", "method": {"name": "r²SCAN", "program": "dft", "known_error": "On alloys and other crystals with few anions or none in our tests, it missed measured formation enthalpies by 0.05 eV per atom and volumes by 1.5% on average. Its competing phases and elements may have used any of our builds. Put on one zero, their energies agreed within 0.13 meV per atom in nine of ten, but about one magnetic run in fifty ended in another state."}, "notes": ["A learned potential took the relaxation's first steps, and DFT finished it. No distortion of lower symmetry was looked for, except any that an order of spins or orbitals brings, so the crystal may be unstable against one.", "The hull is built from a list of measured and predicted phases of these elements, in the same method. Most of those were relaxed by a learned potential and then loosely by DFT, which in a few left the potential's cell as it was.", "In our tests the cohesive energies of 22 transition metals missed by 0.4 eV per atom on average, and a compound carries its elements' errors in proportion.", "The states at the Fermi level are averaged over about 0.1 eV.", "A label such as Y1 counts that element's sites, in the structure's order.", "The formation energy is relative to hcp Y (ferromagnetic in r²SCAN, unlike the real metal; the moments lower that metal by about 40 meV per Y atom), hcp Mg and fcc Rh.", "Our list of phases has no other structure of this formula, so none was compared."], "values": {"formation_energy_eV_per_atom": -0.221, "energy_above_hull_meV_per_atom": 98, "cohesive_energy_eV_per_atom": 2.98, "band_gap_eV": 0.0, "states_at_fermi_level_per_eV_per_atom": 0.69, "unenhanced_sommerfeld_coefficient_mJ_per_K2_per_mol_of_atoms": 1.62, "density_g_per_cm3": 3.63, "volume_Å3_per_atom": 22.57, "magnetic_order": "none", "dimensions_of_bonding": 3, "is_polar": false, "nearest_neighbours_Å": {"Mg–Rh": 2.72, "Y–Rh": 2.81, "Mg–Mg": 2.82, "Y–Mg": 3.27}, "neighbours": {"Y1": "12 Mg (8 at 3.27 and 4 at 3.35 Å) and 2 Y at 3.75 Å", "Y2": "2 Rh at 2.81 Å (72° apart), 12 Mg at 3.34 to 3.72 Å and 1 Y at 3.75 Å", "Mg1": "4 Mg at 2.82 Å, 4 Rh at 2.95 Å and 4 Y at 3.34 Å", "Mg2": "5 Mg at 2.82 to 3.06 Å, 2 Rh at 2.98 Å and 3 Y (1 at 3.35 and 2 at 3.49 Å)", "Mg3": "1 Rh at 2.72 Å, 5 Mg at 2.87 to 3.16 Å and 4 Y (2 at 3.27 and 2 at 3.59 Å)", "Rh": "8 Mg (2 at 2.72, 2 at 2.95 and 4 at 2.98 Å), 2 Y at 2.81 Å and 1 Rh at 3.30 Å"}, "lowest_mixture_of_other_formulas": [{"formula": "Y6Mg23Rh", "space_group": "Fm-3m", "share_of_atoms": 0.544, "formation_energy_eV_per_atom": -0.142, "structure_is_by_analogy": true}, {"formula": "YMgRh", "space_group": "Pnma", "share_of_atoms": 0.317, "formation_energy_eV_per_atom": -0.664, "structure_is_by_analogy": true}, {"formula": "Mg44Rh7", "space_group": "F-43m", "share_of_atoms": 0.14, "formation_energy_eV_per_atom": -0.228, "structure_is_from": "the Materials Project"}], "energy_above_that_mixture_meV_per_atom": 98}, "structure": {"cell": {"a": 4.899, "b": 10.7, "c": 12.055}, "sites": [["Y", "2a", 0, 0, 0], ["Y", "4i", 0, 0, 0.3112], ["Mg", "2d", 0.5, 0, 0.5], ["Mg", "8l", 0, 0.2787, 0.1271], ["Mg", "8l", 0, 0.3614, 0.369], ["Rh", "4h", 0, 0.154, 0.5]], "relaxed_in": "r²SCAN", "before_relaxation": {"source": "a calculated one from the Alexandria database", "space_group": "Immm", "cell": {"a": 4.897, "b": 10.749, "c": 12.073}, "sites": [["Y", "2a", 0, 0, 0], ["Y", "4i", 0, 0, 0.3088], ["Mg", "2d", 0.5, 0, 0.5], ["Mg", "8l", 0, 0.2779, 0.1272], ["Mg", "8l", 0, 0.3625, 0.3684], ["Rh", "4h", 0, 0.1536, 0.5]]}}, "notes_on_the_results": {"notes": ["No lower state came from starting with parallel spins."]}, "run_times": {"relaxation_and_ground_state": ["The learned potential PET-MAD, first guess at the structure, which DFT may not use (14 atoms): 10 s on 4 vCPUs (Intel Xeon).", "r²SCAN single point, 2 runs (14 atoms): 15 s (135 k-points, light settings) and 20 s (45 k-points, spin-polarised) on 4 vCPUs (Intel Xeon).", "r²SCAN single point, 3 runs (14 atoms): from 12 s to 16 s (both of those: 135 k-points, spin-polarised, light settings) on 16 vCPUs (Intel Xeon), summing to 41 s.", "r²SCAN relaxation, 2 runs (14 atoms): 32 s (135 k-points, 5 steps) and 32 s (320 k-points, 4 steps) on 16 vCPUs (Intel Xeon).", "r²SCAN single point with band energies (14 atoms, 144 k-points, bands at 114 k-points): 17 s on 16 vCPUs (Intel Xeon).", "Together these used 36 vCPU-minutes."]}}